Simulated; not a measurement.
{"formula": "Fe4Rh5", "space_group": "I4/mmm", "property": "orbital make-up of the electronic states", "method": {"name": "r²SCAN, with Löwdin's projections of the states", "program": "our DFT code", "known_error": "In our tests on 61 crystals, our DFT code and VASP agreed within 0.05 eV on a centre and 1 point on a share nine times in ten, but another choice of orbitals often changes a share by 10 to 60% of itself, and typically moves a centre by 0.1 eV, or by 0.3 for an early metal's d and 0.7 for a metal's p."}, "notes": ["Our DFT code projects the states on free atoms' orbitals, made orthogonal by Löwdin's method, and our own script averages over energy, so counts and shares are approximate.", "A shell's centre is the mean energy of the middle 80% of its filled states, over all its element's atoms, and its marks are the means around their 10% and 90% points. Its count includes its share of the bonds, so a formally empty shell has one too.", "Energies are from the Fermi level, and states are counted down to −12 eV. A shell may have gaps between its marks, so its centre is a mean and needn't be a level. Weight in a distant band can pull a mark far out, and the centre too.", "Densities of states are of both spins, and are converged to about 5%, except beside narrow peaks and in dips. Those at the Fermi level are averaged over about 0.1 eV, so beside a steep edge they take in its tail.", "The rest of the states lies in shells that aren't named, such as most elements' outer s, or in no orbital, as between the atoms. Most metals' empty p shells aren't projected on, so their neighbours' counts and shares take in part of that weight.", "The remaining notes are on the crystal's structure and ground state.", "r²SCAN puts the magnetic metals Cr, Fe and Co too low in energy beside many of their compounds, so one that has been made can seem unstable, most of all where that element is among its competing phases.", "r²SCAN can give a metal moments that are too large, or that the real one lacks, and can choose the wrong order."], "caution": "The crystal's structure or ground state is in some doubt; see the notes after the results.", "values": {"filled_shells": {"Fe 3d": {"electrons_per_atom": 6.5, "centre_eV": -3.26, "lower_mark_eV": -5.2, "upper_mark_eV": -0.9}, "Rh 4d": {"electrons_per_atom": 8.3, "centre_eV": -2.76, "lower_mark_eV": -5.1, "upper_mark_eV": -0.6}}, "states_at_the_fermi_level_per_eV_per_atom": 0.81, "mean_states_per_eV_per_atom_in_ranges_from_the_fermi_level": {"−1.5 to 0 eV": 1.33, "−0.3 to 0 eV": 1.09, "0 to 0.3 eV": 0.57, "0 to 1.5 eV": 0.82}, "shares_at_the_fermi_level_percent": {"Rh 4d": 71, "Fe 3d": 18, "the rest": 11}, "states_at_the_fermi_level_per_eV_per_atom_of_its_element": {"Fe 3d": 0.33, "Rh 4d": 1.03}}, "structure": {"cell": {"a": 7.944, "c": 3.811}, "sites": [["Fe", "8i", 0.3288, 0, 0], ["Rh", "2a", 0, 0, 0], ["Rh", "8h", 0.3319, 0.3319, 0]], "relaxed_in": "r²SCAN", "starting_structure": "a calculated one from the Alexandria database"}, "ground_state": {"method": "r²SCAN", "program": "our DFT code", "energy_above_hull_meV_per_atom": 142, "magnetic_order": "ferromagnetic", "kind_of_order_is_decided_in_this_method": false}, "notes_on_the_results": {"notes": ["Within 1.5 eV of the Fermi level the density of states, per eV and atom and averaged over about 0.1 eV, is highest (1.57) at −0.80 eV. Within 1.5 eV of the Fermi level it is lowest (0.51) at +0.20 eV.", "The remaining notes are on the crystal's structure and ground state.", "The magnetic order is undecided, since the lowest states are too close to rank with confidence."]}, "run_times": {"this_property": ["Our DFT code, r²SCAN single point with density of states (9 atoms, 10×10×10 k-mesh, 19×19×19 k-mesh for the density of states, spin-polarised): 2.5 min on 16 vCPUs (Intel Xeon)."]}}